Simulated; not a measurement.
{"formula": "Ir3B2", "space_group": "Fdd2", "property": "Mössbauer parameters", "of": {"nucleus": "193Ir"}, "method": {"name": "r²SCAN", "program": "dft", "known_error": "These runs use's own PAW data, which differ from the ground state's."}, "notes": ["Spin–orbit coupling is left out, which can move the gradients at and beside Ir. In our tests it moved some heavy elements' by next to nothing, and Bi's in Bi₂Se₃ by over half."], "caution": "The crystal's structure or ground state is in some doubt; see the notes after the results.", "values": {"sites": {"Ir1": {"isomer_shift_mm_per_s": -0.6, "quadrupole_splitting_mm_per_s": -2.29, "Vzz_1e21_V_per_m2": -14.6, "asymmetry": 0.32, "Vzz_axis": "at 57° to its shortest bond (to B)"}, "Ir2": {"isomer_shift_mm_per_s": -0.21, "quadrupole_splitting_mm_per_s": 2.42, "Vzz_1e21_V_per_m2": 14.8, "asymmetry": 0.58, "Vzz_axis": "at 61° to its shortest bond (to B)"}}, "mean_isomer_shift_mm_per_s": -0.34}, "structure": {"cell": {"a": 10.112, "b": 12.085, "c": 3.888}, "sites": [["Ir", "8a", 0, 0, 0], ["Ir", "16b", 0.0063, 0.1674, 0.4934], ["B", "16b", 0.0852, 0.3304, 0.4964]], "relaxed_in": "r²SCAN", "starting_structure": "a calculated one from the Alexandria database"}, "ground_state": {"method": "r²SCAN", "program": "dft", "energy_above_hull_meV_per_atom": 31, "magnetic_order": "none"}, "notes_on_the_results": {"notes": ["The parameters are for atoms at rest. Velocities are for the γ ray of 73 keV. The splitting has the sign of eQVzz, for the ground level's tabulated quadrupole moment Q of +751 mb (Stone, IAEA, INDC(NDS)-0833, 2021). A site's number counts its element's sites in the structure's order.", "By Löwdin's projections in the DFT code, Ir1's d orbitals hold 7.86 electrons, and dxy + dx²−y² − (dxz + dyz)/2 − dz² is +0.12, with z along the axis of Vzz; Ir2's d orbitals hold 7.80 electrons, and dxy + dx²−y² − (dxz + dyz)/2 − dz² is −0.07, with z along the axis of Vzz. These counts move charge from anions to cations, so they compare only between sites with like neighbours, and to about 0.03 electron. A positive imbalance makes Vzz more positive, but uneven p orbitals, which aren't counted, often outweigh it.", "The isomer shift is against Ir metal, from the density at the nucleus by a straight line that is fitted to the measured shifts of 7 sites. So few sites make the known error itself unsure, and five of them are complex ions, which we calculated in salts of our own choice.", "The remaining notes are on the crystal's structure and ground state.", "Another structure of this formula, one built by analogy with a form of RhIr₅B₄, in space group Imma, lies 30 meV per atom below the crystal."]}, "run_times": {"this_property": ["r²SCAN single point with electric field gradients (10 atoms, 3,600 k-points): 95 s on 4 vCPUs (Intel Xeon).", "r²SCAN single point with electric field gradients on a coarser k-mesh as a check (10 atoms, 1,920 k-points): 2.1 min on 4 vCPUs (Intel Xeon).", "r²SCAN single point (10 atoms, 900 k-points): 29 s on 4 vCPUs (AMD EPYC).", "Together these used 17 vCPU-minutes."]}}